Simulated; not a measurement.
{"formula": "ScTiV2O6", "space_group": "R3", "property": "magnetic ordering temperature, exchange couplings and magnons", "method": {"name": "r²SCAN+U (U = 1.4 eV on Ti and 1 eV on V) fit to collinear orders' energies, with a classical Monte Carlo", "program": "The DFT code and UppASD 6.0.2", "known_error": "On oxides and fluorides with a U it was mostly too low, and came within a quarter of the measured ordering temperature for 7 of 9 in our first test but only 1 of 11 in a second, where it gave 0.1 to 2 times the measured one, and it was far too high for a ferromagnetic iodide."}, "notes": ["The couplings are from the energies of collinear orders, with the relaxed crystal held. 17 runs were made, in cells of up to 20 atoms. The k-meshes have 90 to 216 points.", "The magnons are from linear spin-wave theory without anisotropy.", "The Curie–Weiss temperature is much rougher than an ordering temperature, and can have the wrong sign where couplings compete.", "A coupling's neighbours are the number of such pairs that an atom of its first site has, on average.", "With a U the couplings and magnons may still be too strong. Classical spins order too low, which can hide that in the temperature.", "An element's sites are numbered as they come in the structure.", "The remaining notes are on the crystal's structure and ground state.", "In our tests on oxides, the gap in r²SCAN with a U missed measured ones by 0.5 eV on average, and was about as often too wide as too narrow.", "r²SCAN+U can choose the wrong magnetic order, or give one to a crystal that really has none."], "caution": "Some of these results are doubtful; see the notes after them.", "structure": {"cell": {"a": 5.14, "c": 13.99}, "sites": [["Sc", "3a", 0, 0, 0], ["Ti", "3a", 0, 0, 0.4984], ["V", "3a", 0, 0, 0.2965], ["V", "3a", 0, 0, 0.7957], ["O", "9b", 0.0171, 0.6743, 0.5601], ["O", "9b", 0.0422, 0.3753, 0.062]], "relaxed_in": "r²SCAN+U (U = 1.4 eV on Ti and 1 eV on V)", "starting_structure": "a calculated one from the Alexandria database"}, "values": {"neel_temperature_K": 78, "mean_field_temperature_K": 131, "curie_weiss_temperature_K": 39, "model_keeps_the_order": true, "magnon_bandwidth_meV": 68, "fastest_magnon_speed_km_per_s": 4.9, "slowest_magnon_speed_km_per_s": 3.6, "mean_spins_with_what_they_induce_μB": {"V1": 2.0, "V2": 3.0}, "chief_couplings": [{"pair": "V1–V2", "distance_Å": 3.77, "neighbours": 3, "spins": "parallel", "J_meV": 11.3}, {"pair": "V1–V2", "distance_Å": 3.77, "neighbours": 3, "spins": "opposed", "J_meV": -2.5}, {"pair": "V1–V2", "distance_Å": 6.37, "neighbours": 3, "spins": "parallel", "J_meV": 0.7}, {"pair": "V1–V1", "distance_Å": 5.14, "neighbours": 6, "spins": "parallel", "J_meV": -0.9}, {"pair": "V2–V2", "distance_Å": 5.14, "neighbours": 6, "spins": "parallel", "J_meV": -3.0}, {"pair": "V2–V2", "distance_Å": 7.55, "neighbours": 6, "spins": "opposed", "J_meV": -0.6}]}, "ground_state": {"method": "r²SCAN+U", "program": "dft", "energy_above_hull_meV_per_atom": 31, "magnetic_order": "antiferromagnetic"}, "notes_on_the_results": {"notes": ["They are fitted to E = −Σ J e·e over pairs of unit vectors, so a positive J favours parallel spins. There are 10 couplings, out to 7.5 Å, which take in those of longer bonds. Of the couplings, 4 are too small to tell from none, and taken as none. The fit has no separate term for 2 bonds within that reach, the shortest at 6.98 Å, so their couplings are either missing or taken in by others. The fit misses the energies by 0.79 meV per spin, where those energies span 44 meV per spin. With only 7 of the couplings it misses by 1.1, so the others may be standing in for something else, and the results are rough.", "All of one atom's couplings add up to: V1 +38.2, V2 +29.2 meV. In such a sum each counts as positive where it favours this order. In the model, parallel spins lie 9.3 meV per spin above this order, with the structure held.", "In the model this order is stable against every small turn, so no spiral, canting or other order lies lower.", "With the same couplings, quantum spins that all had one S would have mean-field and Curie–Weiss temperatures (S + 1)/S times as large as these classical ones. But the model's moments differ in size, and if the real spins do too, no such factor holds."]}, "run_times": {"this_property": ["r²SCAN+U single point, 15 runs (20 atoms, spin-polarised): from 14 s to 41 s (both of those: 108 k-points) on 16 vCPUs (AMD EPYC), summing to 6.6 min.", "r²SCAN+U single point, 2 runs (10 atoms, 6×6×6 k-mesh, spin-polarised): 18 to 19 s each on 4 vCPUs (AMD EPYC).", "UppASD, classical Heisenberg Monte Carlo temperature scan with the model's ground state and spin waves (4 spins and 36 couplings per cell, supercells of some thousands of spins): 16 s on 16 vCPUs (Intel Xeon).", "Together these used 1.9 vCPU-hours."]}}